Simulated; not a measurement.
{"formula": "Sc3Ti5N8", "space_group": "R-3m", "property": "surface energy and work function", "of": {"face": "(0 1 -1 2)", "terminations": ["Sc2Ti2N4, with ScTi3N4 at 2.16 Å beneath it as cut", "ScTi3N4, with Sc2Ti2N4 at 2.16 Å beneath it as cut"]}, "method": {"name": "r²SCAN on a slab", "program": "dft", "known_error": "In our r²SCAN tests, work functions were 0.2 eV too low on average and up to 0.7 (37 faces of 16 crystals), and five elements' mean surface energies within 21% of measurement; compounds' are untested."}, "notes": ["The surface stress is rough: in our test on one face of a metal, it went from 0.8 to 1.9 N/m with the mesh and the thickness.", "The cut breaks 21.4 Sc–Ti (3.05 to 3.06 Å), 16.1 Ti–Ti (3.05 to 3.06 Å), 13.4 Ti–N (2.12 to 2.16 Å), 8.0 Sc–N (2.20 Å) and 5.4 Sc–Sc (3.05 Å) bonds per nm², for the two new faces together.", "The slab's two sides differ, so its energy and stress are their means, and any pair of numbers is in the order of the terminations.", "The slab is bare and stoichiometric. A learned potential (PET-OMat) chose its cut and starting positions, from which r²SCAN relaxed it, with its middle held. A reconstruction may have been missed, and no other thickness was tried."], "structure": {"cell": {"a": 6.103, "c": 15.004}, "sites": [["Sc", "9d", 0.5, 0, 0.5], ["Ti", "3a", 0, 0, 0], ["Ti", "3b", 0, 0, 0.5], ["Ti", "9e", 0.5, 0, 0], ["N", "6c", 0, 0, 0.2547], ["N", "18h", 0.1638, 0.8362, 0.5862]], "relaxed_in": "r²SCAN", "starting_structure": "a calculated one from the Alexandria database", "slab": {"atoms": 48, "thickness_A": 13.0, "surface_cell": {"a": 6.1, "b": 6.12, "gamma": 90.0}}}, "values": {"mean_surface_energy_J_per_m2": 1.42, "work_function_eV": [2.34, 2.56], "mean_tensile_surface_stress_averaged_over_directions_N_per_m": 3.6, "outer_atoms_move_out_from_slab_middle_A": [{"N": 0.01, "Ti": -0.16, "Sc": 0.0}, {"N": 0.02, "Ti": -0.15, "Sc": 0.04}]}, "ground_state": {"method": "r²SCAN", "program": "dft", "energy_above_hull_meV_per_atom": 8, "magnetic_order": "none"}, "run_times": {"this_property": ["The learned potential PET-OMat, first guess at the structure, which DFT may not use (16 atoms): 8 s on 4 vCPUs (Intel Xeon).", "The learned potential PET-OMat, screening and relaxations of candidate slabs, 3 runs (at most 112 atoms): from 52 s (1 face) to 2.4 min (13 faces) on 16 vCPUs (AMD EPYC), summing to 4.2 min.", "r²SCAN relaxation in a fixed cell (48 atoms, 36 k-points, cell with vacuum, 6 steps): 55 s on 16 vCPUs (AMD EPYC).", "r²SCAN single point, 2 runs: 1.8 min (16 atoms, 1,215 k-points) and 3.1 min (48 atoms, 81 k-points, cell with vacuum) on 4 vCPUs (Intel Xeon 6975P-C).", "r²SCAN relaxation in a fixed cell, 3 runs (48 atoms, 36 k-points, cell with vacuum): from 37 s (7 steps) to 1.8 min (5 steps) on 16 vCPUs (AMD EPYC), summing to 3.5 min.", "r²SCAN single point, 5 runs: from 20 s (16 atoms, 1,053 k-points) to 2.4 min (48 atoms, 81 k-points, cell with vacuum) on 16 vCPUs (AMD EPYC), summing to 5.1 min.", "Together these used 4.0 vCPU-hours.", "These runs were for 4 cuts of its faces together."]}}